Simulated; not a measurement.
{"formula": "SrCa2MgF8", "space_group": "P2/m", "property": "spin–orbit splittings at the band edges", "method": {"name": "r²SCAN with spin–orbit coupling", "program": "dft", "known_error": "In our tests on 11 semiconductors with no atom heavier than tellurium, r²SCAN's split-off energies were typically 5% under the measured ones (in Carrier and Wei, arXiv:cond-mat/0403409), while its gaps are usually too narrow, and its spin splittings have had only one test against measurement (Sakano et al., arXiv:1205.3005)."}, "notes": ["The bands, and so the gap, were made self-consistent with spin–orbit coupling, with no atom moved.", "The crystal has an inversion, which with time reversal keeps every level twofold, so no band's spins are split.", "Coordinates of k are in the reciprocal axes of the conventional cell.", "The remaining notes are on the crystal's structure and ground state.", "The gap of a halide in r²SCAN is typically 25 to 35% too narrow, by our tests."], "values": {"r²SCAN_gap_without_the_coupling_eV": 7.46, "r²SCAN_gap_with_the_coupling_eV": 7.46, "valence_top_at": "zone-boundary point k = (0.5, 0.5, 0)", "conduction_bottom_at": "Γ", "valence_spin_splitting_meV": 0, "valence_spin_splitting_coefficient_α_eV_Å": 0, "conduction_spin_splitting_meV": 0, "conduction_spin_splitting_coefficient_α_eV_Å": 0}, "structure": {"cell": {"a": 3.954, "b": 7.514, "c": 5.381, "beta": 94.02}, "sites": [["Sr", "1a", 0, 0, 0], ["Ca", "2l", 0.5, 0.2653, 0.5], ["Mg", "1b", 0, 0.5, 0], ["F", "2m", 0.4894, 0, 0.7348], ["F", "2n", 0.4453, 0.5, 0.2298], ["F", "4o", 0.0318, 0.2783, 0.7549]], "relaxed_in": "r²SCAN", "starting_structure": "a calculated one from the Alexandria database"}, "ground_state": {"method": "r²SCAN", "program": "dft", "energy_above_hull_meV_per_atom": 81, "magnetic_order": "none"}, "notes_on_the_results": {"notes": ["Without the coupling, neither edge is a threefold level that lies clear of the other bands, so no split-off energy is given."]}, "run_times": {"this_property": ["r²SCAN+SOC single point with band energies (12 atoms, 60 k-points, with a search for the band edges over many further k-points): 14 s on 16 vCPUs (AMD EPYC)."]}}